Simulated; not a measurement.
{"formula": "CuC2N3", "space_group": "Cmcm", "property": "spin–orbit splittings at the band edges", "method": {"name": "r²SCAN with spin–orbit coupling", "program": "dft", "known_error": "In our tests on 11 semiconductors with no atom heavier than tellurium, r²SCAN's split-off energies were typically 5% under the measured ones (in Carrier and Wei, arXiv:cond-mat/0403409), while its gaps are usually too narrow, and its spin splittings have had only one test against measurement (Sakano et al., arXiv:1205.3005)."}, "notes": ["The bands, and so the gap, were made self-consistent with spin–orbit coupling, with no atom moved.", "The crystal has an inversion, which with time reversal keeps every level twofold, so no band's spins are split.", "Coordinates of k are in the reciprocal axes of the conventional cell.", "The remaining notes are on the crystal's structure and ground state.", "The gap in r²SCAN+rVV10 is typically 20 to 30% too narrow, by our tests."], "values": {"r²SCAN_gap_without_the_coupling_eV": 2.32, "r²SCAN_gap_with_the_coupling_eV": 2.3, "valence_top_at": "zone-boundary point k = (0, 1, 0)", "conduction_bottom_at": "zone-boundary point k = (0.5, 0.5, 0)", "valence_split_off_energy_eV": 0.083, "valence_spin_splitting_meV": 0, "valence_spin_splitting_coefficient_α_eV_Å": 0, "conduction_spin_splitting_meV": 0, "conduction_spin_splitting_coefficient_α_eV_Å": 0}, "structure": {"cell": {"a": 3.37, "b": 5.791, "c": 15.611}, "sites": [["Cu", "4a", 0, 0, 0], ["C", "8f", 0, 0.1842, 0.1767], ["N", "4c", 0, 0.2846, 0.25], ["N", "8f", 0, 0.1196, 0.1059]], "relaxed_in": "r²SCAN+rVV10", "starting_structure": "a calculated one from the Materials Cloud three-dimensional crystals database, as copied in the data set Massive Atomic Diversity"}, "ground_state": {"method": "r²SCAN+rVV10", "program": "dft", "energy_above_hull_meV_per_atom": 346, "magnetic_order": "none"}, "notes_on_the_results": {"notes": ["Without the coupling, the valence edge at the zone-boundary point k = (0, 1, 0) has three levels within 145 meV. With it, the second pair of levels there lies 73 meV lower than the first, and the third 171 meV lower. That fits one threefold level which the crystal field has split, with a split-off energy of 83 meV, though the levels' orbitals weren't examined.", "Without the coupling, the conduction edge isn't a threefold level that lies clear of the other bands, so it gets no split-off energy."]}, "run_times": {"this_property": ["r²SCAN single point, 2 runs (12 atoms): 5 s (60 k-points) and 16 s (288 k-points) on 4 vCPUs (Intel Xeon).", "r²SCAN single point with band energies, 2 runs (12 atoms, 60 k-points): 7 s (bands at 12 k-points) and 17 s (bands at 106 k-points) on 4 vCPUs (Intel Xeon).", "r²SCAN+SOC single point with band energies (12 atoms, 60 k-points, with a search for the band edges): 2.2 min on 16 vCPUs (AMD EPYC).", "Together these used 38 vCPU-minutes."]}}